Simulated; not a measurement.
{"formula": "PbTe2", "space_group": "Pa-3", "property": "surface energy and band edges", "of": {"face": "(1 1 1)", "terminations": ["half a plane of Pb, with Te at 0.84 Å beneath it as cut", "half a plane of Pb, with Te at 0.84 Å beneath it as cut"]}, "method": {"name": "r²SCAN+rVV10 on a slab, with HSE06 for the band edges that are marked so", "program": "dft", "known_error": "In our tests on ten faces, ionisation energies were on average 0.4 eV off in HSE06 and 0.8 in r²SCAN, and up to 1.1 and 1.7 too low (MgO), and seven faces' affinities 0.3 and 0.4 eV off on average, and up to 0.9 and 1.2; the surface energy is untested."}, "notes": ["The band edges are the crystal's own, and leave out the face's states in the gap, which either side may hold.", "The cut leaves half of one plane on each side, and a face that ends in a whole plane can have very different values.", "The cut breaks 11.7 Pb–Te (3.25 Å) bonds per nm², for the two new faces together.", "The slab's two sides end in the same planes, but their atoms may lie differently, so its energy and stress are their means, and any pair of numbers has one for each.", "The slab is bare and stoichiometric. A learned potential (PET-OMat) chose its cut and starting positions, from which r²SCAN+rVV10 relaxed it, with its middle held. A reconstruction may have been missed.", "The remaining notes are on the crystal's structure and ground state.", "Without spin–orbit coupling, the gap in r²SCAN+rVV10 of a compound of Pb, Bi or Po can be far wider than the real one, as it is in PbTe and Bi₂Te₃.", "With spin–orbit coupling a gap in r²SCAN+rVV10 is usually too narrow, so it needn't be nearer the real one than the gap without."], "caution": "Some of these results are doubtful; see the notes after them.", "values": {"mean_surface_energy_J_per_m2": 0.38, "ionisation_energy_eV": [3.59, 3.65], "electron_affinity_eV": [3.24, 3.3], "ionisation_energy_hse06_eV": [3.65, 3.71], "electron_affinity_hse06_eV": [3.0, 3.06], "empty_surface_states_below_conduction_bottom_eV": 0.12, "mean_tensile_surface_stress_averaged_over_directions_N_per_m": 0.4, "outer_atoms_move_out_from_slab_middle_A": [{"Pb": {"least": -0.52, "greatest": -0.35}}, {"Pb": -0.42}]}, "structure": {"cell": {"a": 7.683}, "sites": [["Pb", "4a", 0, 0, 0], ["Te", "8c", 0.3964, 0.3964, 0.3964]], "relaxed_in": "r²SCAN+rVV10", "starting_structure": "a calculated one from the Alexandria database", "slab": {"atoms": 60, "thickness_A": 22.2, "surface_cell": {"a": 10.87, "b": 10.87, "gamma": 60.0}}}, "ground_state": {"method": "r²SCAN+rVV10", "program": "dft", "energy_above_hull_meV_per_atom": 69, "magnetic_order": "none"}, "notes_on_the_results": {"notes": ["The values leave out spin–orbit coupling, which takes the crystal's gap from 0.35 to 0.00 eV, and can move both band edges. If it inverts the bands, the real face may have states that cross the gap.", "Another cut of this face, which the learned potential puts about as low or lower, wasn't calculated to the end or failed a check.", "The remaining notes are on the crystal's structure and ground state.", "Another structure of this formula, one built by analogy with a form of PbSe₂, in space group I4/mcm, lies 19 meV per atom below the crystal.", "Spin–orbit coupling takes the ground state's density of states at the Fermi level from 0.00 to 0.04 per eV per atom."]}, "run_times": {"this_property": ["The learned potential PET-OMat, first guess at the structure, which DFT may not use (12 atoms): 9 s on 4 vCPUs (AMD EPYC).", "The learned potential PET-OMat, screening and relaxations of candidate slabs, 3 runs (at most 128 atoms): from 1.8 min (1 face) to 7.1 min (9 faces) on 16 vCPUs (AMD EPYC), summing to 13 min.", "r²SCAN+rVV10 relaxation in a fixed cell, 11 runs (cell with vacuum): from 21 s (24 atoms, 9 k-points, 5 steps) to 4.0 min (36 atoms, 20 k-points, 10 steps) on 16 vCPUs (AMD EPYC), summing to 18 min.", "r²SCAN+rVV10 single point, 21 runs: from 15 s (24 atoms, 6 k-points, cell with vacuum) to 1.8 min (36 atoms, 40 k-points, cell with vacuum) on 16 vCPUs (AMD EPYC), summing to 15 min.", "r²SCAN+rVV10 single point, 4 runs: from 16 s (12 atoms, 80 k-points) to 28 s (24 atoms, 9 k-points, cell with vacuum) on 4 vCPUs (AMD EPYC), summing to 91 s.", "r²SCAN+rVV10 single point with band energies, 4 runs (cell with vacuum): from 65 s (36 atoms, 12 k-points, bands at 14 k-points) to 2.7 min (60 atoms, 9 k-points, bands at 14 k-points) on 16 vCPUs (AMD EPYC), summing to 6.6 min.", "r²SCAN+rVV10 single point with band energies, 2 runs (12 atoms, bands at 1 k-point): 10 s (32 k-points) and 10 s (54 k-points) on 4 vCPUs (AMD EPYC).", "HSE06 single point with band energies (12 atoms, 32 k-points, bands at 2 k-points): 30 s on 16 vCPUs (AMD EPYC).", "HSE06 single point, 4 runs (cell with vacuum): from 1.7 min (24 atoms, 9 k-points) to 2.1 min (24 atoms, 6 k-points) on 16 vCPUs (AMD EPYC), summing to 7.6 min.", "Together these used 17 vCPU-hours.", "These runs were for 6 cuts of its faces together."]}}